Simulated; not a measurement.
{"formula": "RbCuFe2Cl8", "space_group": "C2/m", "property": "Bader charges", "method": {"name": "r²SCAN+U+rVV10 (U = 2.5 eV on Fe), with Bader's analysis of the density", "program": "our DFT code", "known_error": "In our tests on over 100 crystals, our DFT code's and VASP's mean charges of an element differed by 0.01 e in the median, and by about 0.3 e at most, in perchlorates, where our DFT code's match a calculation with all the electrons."}, "notes": ["Sites are numbered by element in the order of the structure's list, and are given only where an element's atoms differ by 0.05 e or more.", "A Bader charge is not an oxidation state: in a salt it's usually smaller, and in an alloy it also counts how the atoms share the space.", "Our own script averages the atoms' charges, and gives any maximum of the density on a bond between two like atoms of a non-metal or metalloid to those atoms.", "The remaining notes are on the crystal's structure and ground state.", "r²SCAN binds monovalent Cu in halides too weakly against divalent Cu and the metal, by 0.3 to 0.5 eV for each Cu atom in our tests against measurement. So it makes the real CuCl, CuBr and CuI unstable, and halides with less Cu too stable.", "In our tests on five chlorides and bromides, the gap in r²SCAN with a U was up to 1.5 eV too narrow.", "r²SCAN+U+rVV10 can choose the wrong magnetic order, or give one to a crystal that really has none."], "structure": {"cell": {"a": 9.957, "b": 7.09, "c": 9.118, "beta": 100.15}, "sites": [["Rb", "2a", 0, 0, 0], ["Cu", "2c", 0, 0, 0.5], ["Fe", "4i", 0.3951, 0, 0.7091], ["Cl", "4i", 0.2383, 0, 0.5035], ["Cl", "4i", 0.3195, 0, 0.9229], ["Cl", "8j", 0.0288, 0.2487, 0.7021]], "relaxed_in": "r²SCAN+U+rVV10 (U = 2.5 eV on Fe)", "starting_structure": "a calculated one from the Alexandria database"}, "values": {"mean_charges_e": {"Rb": 0.89, "Cu": 0.84, "Fe": 1.58, "Cl": -0.61}, "charges_of_unlike_sites_e": {"Cl1": -0.57, "Cl2": -0.64, "Cl3": -0.62}, "mean_basin_volumes_Å3": {"Rb": 28.7, "Cu": 11.4, "Fe": 11.4, "Cl": 30.5}}, "ground_state": {"method": "r²SCAN+U+rVV10", "program": "our DFT code", "energy_above_hull_meV_per_atom": 62, "magnetic_order": "antiferromagnetic"}, "notes_on_the_results": {"notes": ["The basins leave out 3% of the cell, where the density is under 0.001 electrons per bohr³."]}, "run_times": {"this_property": ["Our DFT code, r²SCAN+U+rVV10 single point with Bader charges (24 atoms, 60 k-points, spin-polarised): 60 s on 16 vCPUs (Intel Xeon)."]}}